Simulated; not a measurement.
{"formula": "Ca2FeO3Br", "space_group": "P4/nmm", "property": "Bader charges", "method": {"name": "r²SCAN+U+rVV10 (U = 2.5 eV on Fe), with Bader's analysis of the density", "program": "our DFT code", "known_error": "In our tests on over 100 crystals, our DFT code's and VASP's mean charges of an element differed by 0.01 e in the median, and by about 0.3 e at most, in perchlorates, where our DFT code's match a calculation with all the electrons."}, "notes": ["A Bader charge is not an oxidation state: in a salt it's usually smaller, and in an alloy it also counts how the atoms share the space.", "Our own script averages the atoms' charges, and gives any maximum of the density on a bond between two like atoms of a non-metal or metalloid to those atoms.", "The remaining notes are on the crystal's structure and ground state.", "In our tests on oxides, the gap in r²SCAN with a U missed measured ones by 0.5 eV on average, and was about as often too wide as too narrow.", "r²SCAN+U+rVV10 can choose the wrong magnetic order, or give one to a crystal that really has none."], "values": {"mean_charges_e": {"Ca": 1.58, "Fe": 1.81, "O": -1.4, "Br": -0.78}, "mean_basin_volumes_Å3": {"Ca": 12.3, "Fe": 7.7, "O": 13.8, "Br": 34.0}}, "structure": {"origin_choice": 2, "cell": {"a": 3.828, "c": 14.702}, "sites": [["Ca", "2c", 0.25, 0.25, 0.0873], ["Ca", "2c", 0.25, 0.25, 0.314], ["Fe", "2c", 0.25, 0.25, 0.8081], ["O", "2c", 0.25, 0.25, 0.9366], ["O", "4f", 0.75, 0.25, 0.2146], ["Br", "2c", 0.25, 0.25, 0.5926]], "relaxed_in": "r²SCAN+U+rVV10 (U = 2.5 eV on Fe)", "starting_structure": "a calculated one from the Materials Cloud three-dimensional crystals database, as copied in the data set Massive Atomic Diversity"}, "ground_state": {"method": "r²SCAN+U+rVV10", "program": "our DFT code", "energy_above_hull_meV_per_atom": 0, "magnetic_order": "antiferromagnetic"}, "run_times": {"this_property": ["Our DFT code, r²SCAN+U+rVV10 single point with Bader charges (28 atoms, 100 k-points, spin-polarised): 46 s on 16 vCPUs (AMD EPYC)."]}}